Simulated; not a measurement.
{"series": "Co in place of Ru at the interfaces of RuAl (CsCl type)", "what_changes": "the other material or the faces that meet", "about": "These values are gathered from the members' own records, and the series may have further members that aren't given here. A pair of members is compared in the methods that have both. The methods disagree on it if two put it in opposite orders, each by more than any stated margin, and it's otherwise too close to tell if one is within that margin. Signs are counted likewise. A percentage is null where the mean size is within the margin. Agreement between methods doesn't show that they're right.", "quantities": [{"quantity": "segregation energy, in eV: the guest's lowest form at the interface less its lowest in the bulk, so negative where it's bound", "methods_and_checks": ["r²SCAN relaxations, from a learned potential's search, with the other methods as single points on those structures, scaled to their own lattices. They're at 0 K, with one guest in a small periodic cell. A guest is kept to its named sort of site, in the bulk too, though it may prefer another. In our tests on 6 cases at interfaces, twice the area moved the lowest segregation energy by 0.04 eV on average (8% of the mean size, and at most 0.11 eV), and the change in the work of separation by 0.07 eV on average (8% of the mean size, and at most 0.18 eV). Harder searches on other potentials found a form over 0.05 eV lower, in the bulk or at the interface, in none of 20 random cases, and on the faces in 4 of 20. None of those tests had a compound wire or SiO2. Too few measurements could be compared to pass or fail our segregation energies at interfaces. Against the only one, a loosely measured enthalpy at Al's interface with Al₂O₃, r²SCAN bound the guest too weakly, by 57% of the measured size."], "members": [{"member": "coincidence interface of RuAl(110) with N-terminated TiN(111)", "r²SCAN": -0.61, "PBEsol": -0.48, "RPBE": -0.45}, {"member": "coincidence interface of RuAl(110) with Si-terminated 3C-SiC(111)", "r²SCAN": -0.26, "RPBE": -0.03}, {"member": "coincidence interface of RuAl(110) with Ti-terminated TiN(111)", "r²SCAN": -0.08, "PBEsol": -0.09}, {"member": "coincidence interface of RuAl(110) with Ta-terminated WC-type TaN(0001)", "r²SCAN": -0.04, "PBEsol": -0.05, "RPBE": -0.03}, {"member": "metastable form of the coincidence interface of RuAl(110) with O-terminated α-quartz SiO2(0001)", "note": "The clean interface is only metastable. In r²SCAN and RPBE, at the interface, the cell without the guest is magnetic, which may be an artefact. The clean interface already has Ru on sites of the crystal's Al (0.5 to 2.6 Å from the plane). Sites here are named by their atoms in the clean cell. So a guest or vacancy in such an atom's place is really on the other sublattice, and its binding includes that antisite's removal, while the other element in its place restores the crystal's order.", "r²SCAN": -1.47, "PBEsol": -0.56, "RPBE": -0.77}, {"member": "coincidence interface of RuAl(110) with O-terminated α-quartz SiO2(0001)", "note": "In r²SCAN and RPBE, at the interface, the cell without the guest is magnetic, which may be an artefact. The clean interface already has Ru on sites of the crystal's Al (2.4 to 2.6 Å from the plane). Sites here are named by their atoms in the clean cell. So a guest or vacancy in such an atom's place is really on the other sublattice, and its binding includes that antisite's removal, while the other element in its place restores the crystal's order.", "r²SCAN": -1.05, "PBEsol": -0.55, "RPBE": -0.65}]}, {"quantity": "change in the ideal work of separation, in eV for each guest, when the interface is parted into two free faces, with the guest on the face of the wire", "methods_and_checks": ["r²SCAN relaxations, from a learned potential's search, with the other methods as single points on those structures, scaled to their own lattices. They're at 0 K, with one guest in a small periodic cell. A guest is kept to its named sort of site, in the bulk too, though it may prefer another. In our tests on 6 cases at interfaces, twice the area moved the lowest segregation energy by 0.04 eV on average (8% of the mean size, and at most 0.11 eV), and the change in the work of separation by 0.07 eV on average (8% of the mean size, and at most 0.18 eV). Harder searches on other potentials found a form over 0.05 eV lower, in the bulk or at the interface, in none of 20 random cases, and on the faces in 4 of 20. None of those tests had a compound wire or SiO2. This sort missed its lab check, of the sign of a guest's effect on adhesion. With the guest in the lowest form that counted on either face, r²SCAN (in some cases r²SCAN+rVV10) had the right sign in 12 of 13 cases where it lowers a measured adhesion, and in 6 of 11 where it raises one (3 of 11 before we found values on oxides' faces unsound, and stopped counting them). With the guest kept on the wire's face those were 9 of 13 and 9 of 11. Most of the measurements are loose, and a bare face can be far more reactive than a real one."], "members": [{"member": "coincidence interface of RuAl(110) with N-terminated TiN(111)", "note": "In r²SCAN, on the faces, the final single point has forces of up to 0.27 eV/Å, so the form may lie somewhat lower. In r²SCAN, on the faces, the cell without the guest is magnetic, which may be an artefact.", "r²SCAN": 0.38, "PBEsol": 0.56, "RPBE": 0.49}, {"member": "coincidence interface of RuAl(110) with Si-terminated 3C-SiC(111)", "r²SCAN": 0.06}, {"member": "coincidence interface of RuAl(110) with Ti-terminated TiN(111)", "r²SCAN": -0.21, "PBEsol": 0.08, "RPBE": 0.05}, {"member": "coincidence interface of RuAl(110) with Ta-terminated WC-type TaN(0001)", "note": "In r²SCAN, on the faces, the program questioned a state or an energy (lower_state_not_reached). In r²SCAN, on the faces, the cell without the guest is magnetic, which may be an artefact. The clean RuAl parts more easily within itself, so this isn't where the joint would break, and its own atoms may also gain by staying on the other face.", "r²SCAN": -0.27, "PBEsol": 0.02, "RPBE": 0.0}, {"member": "metastable form of the coincidence interface of RuAl(110) with O-terminated α-quartz SiO2(0001)", "r²SCAN": 0.62, "PBEsol": 0.18, "RPBE": 0.29}, {"member": "coincidence interface of RuAl(110) with O-terminated α-quartz SiO2(0001)", "note": "In r²SCAN and RPBE, at the interface, the cell without the guest is magnetic, which may be an artefact. In r²SCAN and RPBE, on the faces, the cell without the guest is magnetic, which may be an artefact. The clean RuAl parts more easily within itself, so this isn't where the joint would break, and its own atoms may also gain by staying on the other face. So its faces are metastable, and the value of a guest that disturbs them is unsure by up to about 1.3 eV. The bare oxygen-rich face is far more reactive than a real one, and the lowest way of pairing its oxygens wasn't searched for. The clean interface already has Ru on sites of the crystal's Al (2.4 to 2.6 Å from the plane). Sites here are named by their atoms in the clean cell. So a guest or vacancy in such an atom's place is really on the other sublattice, and its binding includes that antisite's removal, while the other element in its place restores the crystal's order.", "r²SCAN": 0.63, "PBEsol": 0.62, "RPBE": 0.71}]}, {"quantity": "change in the ideal work of separation, in eV for each guest, when the interface is parted into two free faces, with the guest on the face of the other material", "methods_and_checks": ["r²SCAN relaxations, from a learned potential's search, with the other methods as single points on those structures, scaled to their own lattices. They're at 0 K, with one guest in a small periodic cell. A guest is kept to its named sort of site, in the bulk too, though it may prefer another. In our tests on 6 cases at interfaces, twice the area moved the lowest segregation energy by 0.04 eV on average (8% of the mean size, and at most 0.11 eV), and the change in the work of separation by 0.07 eV on average (8% of the mean size, and at most 0.18 eV). Harder searches on other potentials found a form over 0.05 eV lower, in the bulk or at the interface, in none of 20 random cases, and on the faces in 4 of 20. None of those tests had a compound wire or SiO2. This sort missed its lab check, of the sign of a guest's effect on adhesion. With the guest in the lowest form that counted on either face, r²SCAN (in some cases r²SCAN+rVV10) had the right sign in 12 of 13 cases where it lowers a measured adhesion, and in 6 of 11 where it raises one (3 of 11 before we found values on oxides' faces unsound, and stopped counting them). With the guest kept on the wire's face those were 9 of 13 and 9 of 11. Most of the measurements are loose, and a bare face can be far more reactive than a real one."], "members": [{"member": "coincidence interface of RuAl(110) with N-terminated TiN(111)", "note": "In r²SCAN, on the faces, the final single point has forces of up to 0.27 eV/Å, so the form may lie somewhat lower. In r²SCAN, on the faces, the cell without the guest is magnetic, which may be an artefact.", "r²SCAN": 0.24, "PBEsol": 0.44, "RPBE": 0.62}, {"member": "coincidence interface of RuAl(110) with Si-terminated 3C-SiC(111)", "r²SCAN": 1.0, "RPBE": 0.66}], "agreement": {"margin": 0.05, "RPBE against r²SCAN": {"on_each_member's_sign": {"agree": 2, "disagree": 0}, "on_each_pair's_order": {"agree": 0, "disagree": 0, "too_close_to_tell": 1}, "mean_difference": 0.02, "mean_absolute_difference_as_percent_of_the_mean_size": 58.1, "mean_absolute_difference_in_changes_between_members_as_percent_of_their_mean_size": 94.7}}}]}